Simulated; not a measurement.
{"formula": "Mg2PdGa3", "space_group": "Pmm2", "property": "electric field gradients and quadrupole couplings", "method": {"name": "r²SCAN", "program": "our DFT code", "known_error": "In our tests on 74 crystals, 83 quadrupole couplings of various elements lay typically 10% from the measured ones, and within 25% four times in five, though small ones can be far off."}, "notes": ["The gradients are for atoms at rest. Vzz is the tensor's principal value of largest size. A coupling is the size of eQVzz/h, for the isotope's tabulated quadrupole moment Q (Stone, IAEA, INDC(NDS)-0833, 2021). A site's number counts its element's sites in the structure's order.", "The gradient at Pd is what is left of large parts that cancel. In our repeats of gradients over 0.3 × 10²¹ V/m² that passed our other checks, our DFT code's and VASP's sizes differed by over a quarter at 3 of 36 sites of Pd and 12 of 55 of Pt."], "caution": "Some of these results are doubtful; see the notes after them.", "values": {"sites": {"Mg1": {"Vzz_1e21_V_per_m2": 0.36, "asymmetry": 0.83, "isotope": "25Mg", "quadrupole_coupling_size_MHz": 1.72, "highest_NQR_line_MHz": 0.467}, "Mg2": {"Vzz_1e21_V_per_m2": 0.75, "asymmetry": 0.81, "isotope": "25Mg", "quadrupole_coupling_size_MHz": 3.63, "highest_NQR_line_MHz": 0.99}, "Pd": {"Vzz_1e21_V_per_m2": 3.12, "asymmetry": 0.13, "isotope": "105Pd", "quadrupole_coupling_size_MHz": 49.8, "highest_NQR_line_MHz": 14.9}, "Ga1": {"Vzz_1e21_V_per_m2": 10.3, "asymmetry": 0.31, "Vzz_axis": "along a", "isotope": "69Ga", "quadrupole_coupling_size_MHz": 42.4, "highest_NQR_line_MHz": 21.6}, "Ga2": {"Vzz_1e21_V_per_m2": 10.7, "asymmetry": 0.29, "Vzz_axis": "along a", "isotope": "69Ga", "quadrupole_coupling_size_MHz": 44.1, "highest_NQR_line_MHz": 22.3}, "Ga3": {"Vzz_1e21_V_per_m2": 8.38, "asymmetry": 0.02, "Vzz_axis": "along a", "isotope": "69Ga", "quadrupole_coupling_size_MHz": 34.7, "highest_NQR_line_MHz": 17.3}}}, "structure": {"cell": {"a": 3.182, "b": 4.341, "c": 7.568}, "sites": [["Mg", "1a", 0, 0, 0], ["Mg", "1b", 0, 0.5, 0.4568], ["Pd", "1c", 0.5, 0, 0.3112], ["Ga", "1c", 0.5, 0, 0.6421], ["Ga", "1d", 0.5, 0.5, 0.1429], ["Ga", "1d", 0.5, 0.5, 0.8113]], "relaxed_in": "r²SCAN", "starting_structure": "a calculated one from the Alexandria database"}, "ground_state": {"method": "r²SCAN", "program": "our DFT code", "energy_above_hull_meV_per_atom": 50, "magnetic_order": "none"}, "notes_on_the_results": {"notes": ["By Löwdin's projections, Ga1's p orbital along the axis of Vzz holds 0.71 electrons, and the two across it 0.94 each on average; Ga2's p orbital along the axis of Vzz holds 0.75 electrons, and the two across it 1.02 each on average; Ga3's p orbital along the axis of Vzz holds 0.72 electrons, and the two across it 0.88 each on average. These counts move charge from anions to cations, so they compare only between sites with like neighbours, and to about 0.03 electron. In our tests such counts followed large changes of a gradient, but not always those of about 10%.", "At Mg1, Mg2 and Pd, a coarser mesh of k-points may change the gradient by up to a quarter, or by 0.04 × 10²¹ V/m² where it is small.", "Where the asymmetry is near 1, Vzz's sign and axis say little.", "The remaining notes are on the crystal's structure and ground state.", "The crystal lies 50 meV per atom above another structure of this formula, one from Alexandria in space group P6_3/mmc."]}, "run_times": {"this_property": ["Our DFT code, r²SCAN single point with electric field gradients (6 atoms, 3,724 k-points): 41 s on 16 vCPUs (Intel Xeon).", "Our DFT code, r²SCAN single point with electric field gradients (6 atoms, 1,680 k-points): 52 s on 4 vCPUs (Intel Xeon).", "Our DFT code, r²SCAN single point (6 atoms, 840 k-points): 35 s on 4 vCPUs (Intel Xeon).", "Together these used 17 vCPU-minutes."]}}